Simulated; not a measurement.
{"series": "The residual resistivity of Al3Zr (D023) with defects, about 12 for each 100 of all the crystal's sites", "what_changes": "the defect", "about": "These values are gathered from the members' own records, and the series may have further members that aren't given here. A pair of members is compared in the methods that have both. The methods disagree on it if two put it in opposite orders, each by more than any stated margin, and it's otherwise too close to tell if one is within that margin. Signs are counted likewise. A percentage is null where the mean size is within the margin. Agreement between methods doesn't show that they're right.", "quantities": [{"quantity": "the residual resistivity, in µΩ·cm", "methods_and_checks": [{"for": ["Al on sites of Zr", "Zr on sites of Al", "vacancies on sites of Al", "vacancies on sites of Zr"], "about": "The Kubo–Greenwood formula on plane-wave DFT in VASP, with our own extrapolation from an added scattering rate η to none, in three random supercells of about 200 sites, with their atoms at rest after relaxations by a learned potential and then PBEsol. The cells' scatter leaves a value unsure by several per cent or more, in all the methods alike, so close members' order is unsure. We didn't calculate whether a crystal would hold so much disorder. We compared about 680 of our results with about 3 defects for each 100 sites, in PBEsol, with the dilute limit by another method and program, which they needn't match exactly. In hosts with ample carriers, about 530 defects with no spin gave a median of 0.99 times that limit, with four fifths between 0.78 and 1.22 times, and all between 0.3 and 2.5. Another 70 weak scatterers, whose limit is under 5 µΩ·cm, gave 0.8 to 2.3 times, and 34 that were run with spin 0.2 to 1.9. In semimetals and other hosts with few carriers, 46 gave 0.1 to 3.3 times. That leaves out the cases that we call unresolved and ten whose guests lay in another place, and no larger amount was compared. The functionals share these errors, so their spread is no bound on them. This method narrowly passed its lab check on crystals. r²SCAN (or PBEsol, for three with moments) was off by a factor of 1.32 on average, where our limit for passing is 1.35, against the measured residual resistivities of 21 crystals with 2 to 26% of vacancies or solutes. It gave 0.6 to 1.3 times the measured value, but 3.5 times for one nitride whose perfect crystal is unstable. It put in the right order all ten pairs that differ only in amount, and whose measured values differ by over 20%. None had interstitials or exchanged atoms, and none was of NiAl, TiN, Ru, Mo, Rh or Ir."}, {"for": ["O between the sites"], "about": "The Kubo–Greenwood formula on plane-wave DFT in VASP, with our own extrapolation from an added scattering rate η to none, in three random supercells of about 200 sites, with their atoms at rest after relaxations by a learned potential and then PBEsol. That potential alone chose the place between the sites. The cells' scatter leaves a value unsure by several per cent or more, in all the methods alike, so close members' order is unsure. We didn't calculate whether a crystal would hold so much disorder. We compared about 680 of our results with about 3 defects for each 100 sites, in PBEsol, with the dilute limit by another method and program, which they needn't match exactly. In hosts with ample carriers, about 530 defects with no spin gave a median of 0.99 times that limit, with four fifths between 0.78 and 1.22 times, and all between 0.3 and 2.5. Another 70 weak scatterers, whose limit is under 5 µΩ·cm, gave 0.8 to 2.3 times, and 34 that were run with spin 0.2 to 1.9. In semimetals and other hosts with few carriers, 46 gave 0.1 to 3.3 times. That leaves out the cases that we call unresolved and ten whose guests lay in another place, and no larger amount was compared. The functionals share these errors, so their spread is no bound on them. This method narrowly passed its lab check on crystals. r²SCAN (or PBEsol, for three with moments) was off by a factor of 1.32 on average, where our limit for passing is 1.35, against the measured residual resistivities of 21 crystals with 2 to 26% of vacancies or solutes. It gave 0.6 to 1.3 times the measured value, but 3.5 times for one nitride whose perfect crystal is unstable. It put in the right order all ten pairs that differ only in amount, and whose measured values differ by over 20%. None had interstitials or exchanged atoms, and none was of NiAl, TiN, Ru, Mo, Rh or Ir."}], "members": [{"member": "Al on sites of Zr", "r²SCAN": 76.3, "PBEsol": 75.9, "LDA": 76.4}, {"member": "O between the sites", "r²SCAN": 203.0, "PBEsol": 195.0, "LDA": 195.0}, {"member": "Zr on sites of Al", "r²SCAN": 166.0, "PBEsol": 160.0, "LDA": 160.0}, {"member": "vacancies on sites of Al", "note": "A cell changed its shape by 3%, which a film's surroundings might not allow. A relaxation stopped early, with forces of up to 0.11 eV/Å and pressures of up to 0.2 GPa.", "r²SCAN": 180.0, "PBEsol": 172.0, "LDA": 172.0}, {"member": "vacancies on sites of Zr", "note": "A cell changed its shape by 5%, which a film's surroundings might not allow.", "r²SCAN": 146.0, "PBEsol": 140.0, "LDA": 139.0}], "agreement": {"margin": 2.0, "all methods": {"on_each_member's_sign": {"agree": 5, "disagree": 0}, "on_each_pair's_order": {"agree": 10, "disagree": 0}}, "PBEsol against r²SCAN": {"on_each_member's_sign": {"agree": 5, "disagree": 0}, "on_each_pair's_order": {"agree": 10, "disagree": 0}, "mean_difference": -5.68, "mean_absolute_difference_as_percent_of_the_mean_size": 3.7, "mean_absolute_difference_in_changes_between_members_as_percent_of_their_mean_size": 6.0}, "LDA against r²SCAN": {"on_each_member's_sign": {"agree": 5, "disagree": 0}, "on_each_pair's_order": {"agree": 10, "disagree": 0}, "mean_difference": -5.78, "mean_absolute_difference_as_percent_of_the_mean_size": 3.8, "mean_absolute_difference_in_changes_between_members_as_percent_of_their_mean_size": 6.3}}}]}